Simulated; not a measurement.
{"formula": "YVO4", "space_group": "I4_1/amd", "property": "relaxed structure and ground state", "method": {"name": "MS2", "program": "VASP 6.6.1", "in_general": "The crystal is relaxed with density functional theory in VASP, a plane-wave PAW code, using MS2, a meta-GGA functional, with spin. DFT starts from a learned potential's guess (PET-MAD or PET-OMat) where that lies near the starting structure, and from the starting structure too where the guess goes far. A few collinear magnetic orders are tried wherever a moment survives, and the relaxation keeps the starting symmetry unless such an order lowers it. All this is at 0 K, for perfectly ordered crystals, without zero-point energy, spin–orbit coupling, a Hubbard U or long-range dispersion forces. VASP gives the energies, forces and stresses, and our own optimiser moves the atoms and the cell, with the stress corrected for the finite cutoff. In our tests, runs on one structure settled in states up to 0.17 eV per atom apart, and volumes were up to 8% too small."}, "structure": {"origin_choice": 2, "cell": {"a": 7.132, "c": 6.272}, "sites": [["Y", "4a", 0, 0.75, 0.125], ["V", "4b", 0, 0.25, 0.375], ["O", "16h", 0, 0.0658, 0.201]], "relaxed_in": "MS2", "starting_structure": "a measured one from the Crystallography Open Database", "before_relaxation": {"space_group": "I4_1/amd", "origin_choice": 2, "cell": {"a": 7.118, "c": 6.289}, "sites": [["Y", "4a", 0, 0.75, 0.125], ["V", "4b", 0, 0.25, 0.375], ["O", "16h", 0, 0.0658, 0.2008]]}}, "values": {"volume_Å3_per_atom": 13.29, "density_g_per_cm3": 4.24, "formation_energy_eV_per_atom": -3.123, "band_gap_eV": 3.27, "least_direct_gap_eV": 3.27, "magnetic_order": "none"}, "measured": ["Measured at an unlisted temperature: a = 7.118 Å and c = 6.289 Å (Chakoumakos et al., Journal of Solid State Chemistry, 1994; COD 9009764). The relaxed volume is 0.1% larger. In the measured cell, the relaxed fractional coordinates put every atom within 0.01 Å of its measured place."], "notes_on_the_results": {"notes": ["Relaxed YVO₄: space group I4_1/amd, 12 atoms in the primitive cell, 13.29 Å³ per atom, 4.24 g/cm³", "Neighbours: Y has 8 O (4 at 2.30 and 4 at 2.43 Å) [distorted YO₈ triangular dodecahedron]. V has 4 O at 1.71 Å [VO₄ tetrahedron, angles 101 to 114°]. O has 1 V at 1.71 Å and 2 Y at 2.30 and 2.43 Å. The shortest Y–V distance is 3.14 Å, Y–Y 3.90 Å and V–V 3.90 Å.", "Formation energy: −3.123 eV per atom, from hcp Y (space group P6_3/mmc, ferromagnetic in MS2, unlike the real metal), bcc V (space group Im-3m) and O₂ molecules.", "Magnetism: no moments survive from a start with parallel spins.", "Band gap (MS2): 3.27 eV, direct, at Γ."]}, "run_times": {"this_calculation": ["VASP, MS2 single point, 2 runs (12 atoms): 3.1 min (3×3×3 k-mesh, spin-polarised, light settings) and 3.6 min (5×5×5 k-mesh) on 4 vCPUs (Intel Xeon).", "The learned potential PET-OMat, finite-difference Hessian to precondition DFT's relaxation (12 atoms): 10 s on 4 vCPUs (Intel Xeon).", "VASP, MS2 relaxation (12 atoms, 3×3×3 k-mesh, 3 steps): 4.9 min on 16 vCPUs (AMD EPYC).", "VASP, MS2 single point with band energies (12 atoms, 4×4×4 k-mesh, bands at 79 k-points): 6.3 min on 16 vCPUs (AMD EPYC).", "Together these used 3.5 vCPU-hours."]}}